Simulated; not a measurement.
{"formula": "Ta3WMo", "space_group": "C2/m", "property": "electric field gradients and quadrupole couplings", "method": {"name": "r²SCAN", "program": "dft", "known_error": "In our tests on 74 crystals, 83 quadrupole couplings of various elements lay typically 10% from the measured ones, and within 25% four times in five, though small ones can be far off."}, "notes": ["Spin–orbit coupling is left out, which can move the gradients at and beside Ta and W. In our tests it moved some heavy elements' by next to nothing, and Bi's in Bi₂Se₃ by over half."], "caution": "Some of these results are doubtful; see the notes after them.", "values": {"sites": null}, "structure": {"cell": {"a": 13.313, "b": 4.563, "c": 5.648, "beta": 97.82}, "sites": [["Ta", "4i", 0.0063, 0, 0.2514], ["Ta", "4i", 0.2017, 0, 0.6501], ["Ta", "4i", 0.3948, 0, 0.0451], ["W", "4i", 0.4037, 0, 0.5459], ["Mo", "4i", 0.1993, 0, 0.1515]], "relaxed_in": "r²SCAN", "starting_structure": "a calculated one from the Alexandria database"}, "ground_state": {"method": "r²SCAN", "program": "dft", "energy_above_hull_meV_per_atom": 0, "magnetic_order": "none"}, "notes_on_the_results": {"notes": ["The gradients are for atoms at rest. Vzz is the tensor's principal value of largest size, in 10²¹ V/m², and η its asymmetry. C_Q is the size of eQVzz/h, for ⁹⁵Mo, which has spin 5/2 and Q = −22 mb (Stone, IAEA, INDC(NDS)-0833, 2021). A site's number counts its element's sites in the structure's order. None is given as a value, since a gradient at Mo didn't settle.", "The gradient at Mo didn't settle, since its Vzz of about +0.43 changes by 0.12 on a coarser mesh of k-points.", "Vzz at other sites: Ta1 −3.26, Ta2 +3.75, Ta3 −4.40, W −3.70 (with η = 0.86, so of unsure sign).", "At another element's site that isn't called unsure, a coarser mesh of k-points may change the gradient by up to a quarter, or by 0.04 × 10²¹ V/m² where it is small."]}, "run_times": {"this_property": ["r²SCAN single point with electric field gradients, 2 runs (10 atoms): 19 s (1,200 k-points) and 38 s (2,304 k-points) on 16 vCPUs (AMD EPYC)."]}}